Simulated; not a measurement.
{"formula": "Sr2Ag4In3", "space_group": "Cmce", "property": "orbital make-up of the electronic states", "method": {"name": "r²SCAN, with Löwdin's projections of the states", "program": "our DFT code", "known_error": "In our tests on 61 crystals, our DFT code and VASP agreed within 0.05 eV on a centre and 1 point on a share nine times in ten, but another choice of orbitals often changes a share by 10 to 60% of itself, and typically moves a centre by 0.1 eV, or by 0.3 for an early metal's d and 0.7 for a metal's p."}, "notes": ["Our DFT code projects the states on free atoms' orbitals, made orthogonal by Löwdin's method, and our own script averages over energy, so counts and shares are approximate.", "A shell's centre is the mean energy of the middle 80% of its filled states, over all its element's atoms, and its marks are the means around their 10% and 90% points. Its count includes its share of the bonds, so a formally empty shell has one too.", "Energies are from the Fermi level, and states are counted down to −12 eV, or −17 for In 5s and In 5p. A shell may have gaps between its marks, so its centre is a mean and needn't be a level. Weight in a distant band can pull a mark far out, and the centre too.", "Densities of states are of both spins, and are converged to about 5%, except beside narrow peaks and in dips. Those at the Fermi level are averaged over about 0.1 eV, so beside a steep edge they take in its tail.", "The rest of the states lies in shells that aren't named, such as most elements' outer s, or in no orbital, as between the atoms. Most metals' empty p shells aren't projected on, so their neighbours' counts and shares take in part of that weight.", "The empty d shell of Sr is projected on for the shares, and not for the counts.", "The d shell of Sr is wide enough to take in part of the neighbours' states, so its weight at the Fermi level can be too high.", "These states are calculated without spin–orbit coupling, which would split In 5p."], "values": {"filled_shells": {"Ag 4d": {"electrons_per_atom": 9.8, "centre_eV": -5.08, "lower_mark_eV": -5.7, "upper_mark_eV": -4.4}, "In 5s": {"electrons_per_atom": 1.4, "centre_eV": -5.53, "lower_mark_eV": -7.7, "upper_mark_eV": -1.5}, "In 5p": {"electrons_per_atom": 2.7, "centre_eV": -2.33, "lower_mark_eV": -5.8, "upper_mark_eV": -0.3}}, "states_at_the_fermi_level_per_eV_per_atom": 0.4, "mean_states_per_eV_per_atom_in_ranges_from_the_fermi_level": {"−1.5 to 0 eV": 0.41, "−0.3 to 0 eV": 0.42, "0 to 0.3 eV": 0.39, "0 to 1.5 eV": 0.42}, "shares_at_the_fermi_level_percent": {"In 5p": 49, "Sr 4d": 25, "Ag 4d": 6, "In 5s": 5, "the rest": 16}, "states_at_the_fermi_level_per_eV_per_atom_of_its_element": {"Sr 4d": 0.44, "Ag 4d": 0.05, "In 5s": 0.06, "In 5p": 0.59}}, "structure": {"cell": {"a": 6.303, "b": 17.454, "c": 8.012}, "sites": [["Sr", "8f", 0, 0.1019, 0.4027], ["Ag", "8e", 0.25, 0.4275, 0.25], ["Ag", "8f", 0, 0.1668, 0.0086], ["In", "4a", 0, 0, 0], ["In", "8e", 0.25, 0.2619, 0.25]], "relaxed_in": "r²SCAN", "starting_structure": "a calculated one from the Alexandria database"}, "ground_state": {"method": "r²SCAN", "program": "our DFT code", "energy_above_hull_meV_per_atom": 64, "magnetic_order": "none"}, "notes_on_the_results": {"notes": ["Within 1.5 eV of the Fermi level the density of states, per eV and atom and averaged over about 0.1 eV, is highest (0.48) at +0.70 eV. Within 1.5 eV of the Fermi level it is lowest (0.35) at +1.15 eV."]}, "run_times": {"this_property": ["Our DFT code, r²SCAN single point with density of states, 2 runs (18 atoms, 180 k-points, 968-point k-mesh for the density of states): 1.7 to 1.8 min each on 16 vCPUs (Intel Xeon).", "Of these, the runs added for the analysis of the shells (methods run: r²SCAN) used 28 vCPU-minutes.", "Of these, the runs added for the analysis of the Fermi level (methods run: r²SCAN) used 29 vCPU-minutes.", "A calculation may also rest on runs that weren't added for it."]}}